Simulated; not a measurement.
{"formula": "Cs3CuMn2Cl9", "space_group": "C2/m", "property": "orbital make-up of the electronic states", "method": {"name": "r²SCAN+U+rVV10 (U = 1.7 eV on Mn), with Löwdin's projections of the states", "program": "our DFT code", "known_error": "In our tests on eleven compounds of Cr to Ni, VASP's U, which acts on other orbitals than our DFT code's, gave the d states 1 to 9 points more of the valence edge, in one made the lowest empty state another band's, and moved the d states' centre up by up to 0.4 eV and the anion's p down by up to 0.6 in the five where those were compared, while another choice of orbitals often changes a share by 10 to 60% of itself."}, "notes": ["Our DFT code projects the states on free atoms' orbitals, made orthogonal by Löwdin's method, and our own script averages over energy, so counts and shares are approximate.", "A shell's centre is the mean energy of the middle 80% of its filled states, over all its element's atoms, and its marks are the means around their 10% and 90% points. Its count includes its share of the bonds, so a formally empty shell has one too.", "Energies are from the valence-band top, and states are counted down to −12 eV, or −17 for Cs 5p and Cl 3p. A shell may have gaps between its marks, so its centre is a mean and needn't be a level. Weight in a distant band can pull a mark far out, and the centre too.", "The U lowers the filled states of the shell that it acts on and raises the empty ones, so these figures depend on its size.", "The shares of the highest filled and the lowest empty state are means over any states that are degenerate with them. Those within 0.3 eV can differ, since a flatter band nearby can outweigh that state.", "The rest of the states lies in shells that aren't named, such as most elements' outer s, or in no orbital, as between the atoms. Most metals' empty p shells aren't projected on, so their neighbours' counts and shares take in part of that weight.", "The empty d shell of Cs isn't projected on, so the other atoms' shares take in part of that weight.", "These states are calculated without spin–orbit coupling, which would split Cs 5p.", "The remaining notes are on the crystal's structure and ground state.", "r²SCAN binds monovalent Cu in halides too weakly against divalent Cu and the metal, by 0.3 to 0.5 eV for each Cu atom in our tests against measurement. So it makes the real CuCl, CuBr and CuI unstable, and halides with less Cu too stable.", "r²SCAN+U+rVV10 can choose the wrong magnetic order, or give one to a crystal that really has none."], "caution": "The crystal's structure or ground state is in some doubt; see the notes after the results.", "values": {"filled_shells": {"Cs 5p": {"electrons_per_atom": 6.0, "centre_eV": -6.4, "lower_mark_eV": -6.5, "upper_mark_eV": -5.6}, "Cu 3d": {"electrons_per_atom": 9.4, "centre_eV": -1.9, "lower_mark_eV": -3.6, "upper_mark_eV": -0.7}, "Mn 3d": {"electrons_per_atom": 5.2, "centre_eV": -3.08, "lower_mark_eV": -4.3, "upper_mark_eV": -1.1}, "Cl 3p": {"electrons_per_atom": 5.7, "centre_eV": -2.12, "lower_mark_eV": -4.2, "upper_mark_eV": -0.9}}, "shares_within_0.3_eV_of_the_valence_band_top_percent": {"Cl 3p": 51, "Cu 3d": 24, "Mn 3d": 21, "the rest": 4}, "shares_within_0.3_eV_of_the_conduction_band_bottom_percent": {"Cu 3d": 48, "Cl 3p": 39, "Mn 3d": 7, "the rest": 6}, "shares_of_the_highest_filled_state_percent": {"Cl 3p": 58, "Mn 3d": 27, "Cu 3d": 12, "the rest": 4}, "shares_of_the_lowest_empty_state_percent": {"Cu 3d": 55, "Cl 3p": 33, "Mn 3d": 3, "the rest": 9}}, "structure": {"cell": {"a": 12.5, "b": 7.022, "c": 8.732, "beta": 92.18}, "sites": [["Cs", "2a", 0, 0, 0], ["Cs", "4i", 0.3304, 0, 0.666], ["Cu", "2c", 0, 0, 0.5], ["Mn", "4i", 0.3364, 0, 0.1711], ["Cl", "2b", 0, 0.5, 0], ["Cl", "4e", 0.25, 0.25, 0], ["Cl", "4i", 0.1811, 0, 0.3293], ["Cl", "8j", 0.0747, 0.2384, 0.6611]], "relaxed_in": "r²SCAN+U+rVV10 (U = 1.7 eV on Mn)", "starting_structure": "a calculated one from the Alexandria database"}, "ground_state": {"method": "r²SCAN+U+rVV10", "program": "our DFT code", "energy_above_hull_meV_per_atom": 15, "magnetic_order": "antiferromagnetic"}, "notes_on_the_results": {"notes": ["The highest energy at which Cs 5p holds most of the states is −6.24 eV, and the next band begins 0.75 eV above that.", "The remaining notes are on the crystal's structure and ground state.", "The crystal's relaxation began in space group P-3m1 with 15 atoms in the primitive cell, and didn't keep that symmetry.", "Against the structure on which the magnetic orders were first compared, the lowest one's relaxation strains the crystal by up to 3.1% and shifts atoms by up to 0.21 Å.", "The electrons with a U may settle in several states, and this is the lowest that a search found in this cell.", "The crystal has moments on Cu, which has no U, and in our tests on such compounds the gap in r²SCAN+U+rVV10 was typically a third of HSE06's."]}, "run_times": {"this_property": ["Our DFT code, r²SCAN+U+rVV10 single point with density of states (30 atoms, 48 k-points, 280-point k-mesh for the density of states, spin-polarised): 4.5 min on 16 vCPUs (Intel Xeon)."]}}